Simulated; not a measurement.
{"formula": "NaBaP3O6N3H3", "space_group": "C2/m", "property": "orbital make-up of the electronic states", "method": {"name": "r²SCAN, with Löwdin's projections of the states", "program": "our DFT code", "known_error": "In our tests on 61 crystals, our DFT code and VASP agreed within 0.05 eV on a centre and 1 point on a share nine times in ten, but another choice of orbitals often changes a share by 10 to 60% of itself, and typically moves a centre by 0.1 eV, or by 0.3 for an early metal's d and 0.7 for a metal's p."}, "notes": ["Our DFT code projects the states on free atoms' orbitals, made orthogonal by Löwdin's method, and our own script averages over energy, so counts and shares are approximate.", "A shell's centre is the mean energy of the middle 80% of its filled states, over all its element's atoms, and its marks are the means around their 10% and 90% points. Its count includes its share of the bonds, so a formally empty shell has one too.", "What a shell has below the lowest energy that is counted, as in the 2s bands of N, O and F, is left out, so its count can be short.", "Energies are from the valence-band top, and states are counted down to −12 eV, or −17 for Ba 5p. A shell may have gaps between its marks, so its centre is a mean and needn't be a level. Weight in a distant band can pull a mark far out, and the centre too.", "The shares of the highest filled and the lowest empty state are means over any states that are degenerate with them. Those within 0.3 eV can differ, since a flatter band nearby can outweigh that state.", "The empty d shell of Ba is projected on for the shares, and not for the counts.", "The d shell of Ba is wide enough to take in part of the neighbours' states, so its weight in the filled states can be too high.", "These states are calculated without spin–orbit coupling, which would split Ba 5p.", "The remaining notes are on the crystal's structure and ground state.", "The gap in r²SCAN is typically 20 to 30% too narrow, by our tests."], "caution": "Some of these results are doubtful; see the notes after them.", "values": {"filled_shells": {"Ba 5p": {"electrons_per_atom": 5.9, "centre_eV": -10.52, "lower_mark_eV": -10.7, "upper_mark_eV": -8.8}, "P 3p": {"electrons_per_atom": 1.2, "centre_eV": -5.82, "lower_mark_eV": -8.7, "upper_mark_eV": -2.9}, "O 2p": {"electrons_per_atom": 5.1, "centre_eV": -2.73, "lower_mark_eV": -5.7, "upper_mark_eV": -1.2}, "N 2p": {"electrons_per_atom": 4.5, "centre_eV": -4.5, "lower_mark_eV": -9.1, "upper_mark_eV": -0.5}, "H 1s": {"electrons_per_atom": 0.4, "centre_eV": -7.28, "lower_mark_eV": -9.0, "upper_mark_eV": -4.0}}, "shares_within_0.3_eV_of_the_valence_band_top_percent": {"N 2p": 77, "O 2p": 19, "P 3p": 1, "Ba 5d": 1, "the rest": 2}, "shares_within_0.3_eV_of_the_conduction_band_bottom_percent": {"H 1s": 8, "Ba 5d": 3, "O 2p": 2, "P 3p": 1, "N 2p": 1, "the rest": 86}, "shares_of_the_highest_filled_state_percent": {"N 2p": 81, "O 2p": 15, "P 3p": 1, "the rest": 2}, "shares_of_the_lowest_empty_state_percent": {"H 1s": 7, "Ba 5d": 2, "O 2p": 1, "P 3p": 1, "the rest": 89}}, "structure": {"cell": {"a": 10.831, "b": 10.33, "c": 7.923, "beta": 115.48}, "sites": [["Na", "4g", 0, 0.1787, 0], ["Ba", "4i", 0.4311, 0, 0.1933], ["P", "4i", 0.1994, 0, 0.4152], ["P", "8j", 0.2061, 0.1427, 0.7409], ["O", "4i", 0.1084, 0, 0.208], ["O", "4i", 0.3512, 0, 0.4741], ["O", "8j", 0.1176, 0.2436, 0.7701], ["O", "8j", 0.1403, 0.3492, 0.1584], ["N", "4i", 0.166, 0, 0.8108], ["N", "8j", 0.1595, 0.1284, 0.5111], ["H", "4i", 0.0669, 0, 0.7951], ["H", "8j", 0.0787, 0.1831, 0.4251]], "relaxed_in": "r²SCAN", "starting_structure": "a measured one from the Crystallography Open Database"}, "ground_state": {"method": "r²SCAN", "program": "our DFT code", "energy_above_hull_meV_per_atom": 0, "magnetic_order": "none"}, "notes_on_the_results": {"notes": ["The highest energy at which Ba 5p holds most of the states is −10.29 eV, and the next band begins 0.85 eV above that.", "The rest of the states lies in shells that aren't named, such as most elements' outer s, or in no orbital, as between the atoms. At the conduction-band bottom it is so large that the named shells are a poor description. Most metals' empty p shells aren't projected on, so their neighbours' counts and shares take in part of that weight."]}, "run_times": {"this_property": ["Our DFT code, r²SCAN single point with density of states, 2 runs (34 atoms, 4×4×4 k-mesh, 8×8×8 k-mesh for the density of states): 57 to 60 s each on 16 vCPUs (AMD EPYC).", "Of these, the runs added for the analysis of the shells (methods run: r²SCAN) used 16 vCPU-minutes.", "Of these, the runs added for the analysis of the band edges (methods run: r²SCAN) used 15 vCPU-minutes.", "A calculation may also rest on runs that weren't added for it."]}}